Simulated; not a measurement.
{"formula": "BaCaEuSb2", "space_group": "Cmc2_1", "property": "magnetic ground state among collinear orders", "method": {"name": "r²SCAN+rVV10", "program": "dft", "known_error": "On compounds whose moments are Eu's in our tests, it told rightly whether a magnet has a net moment or is an antiferromagnet in 40 of 65, gave a net moment to 25 of the 51 antiferromagnets, and gave moments to all 6 that have no magnetic order. Its competing phases and elements may have used any of our builds. Put on one zero, their energies agreed within 0.13 meV per atom in nine of ten, but about one magnetic run in fifty ended in another state."}, "notes": ["The moments are spins alone, and a site's is that within a sphere whose radius is about 0.4 of its atom's shortest bond.", "A label such as Sb2 counts that element's sites, in the structure's order.", "The values with spin–orbit coupling rest on a further run, with no atom moved and the spins started along c. All the others leave it out.", "The polarisation is averaged over about 0.1 eV.", "r²SCAN can make the volume of a compound of divalent Eu 5% too small."], "caution": "Some of these results are doubtful; see the notes after them.", "values": {"magnetic_order": "ferromagnetic", "kind_of_order_is_decided_in_this_method": false, "net_moment_μB_per_formula_unit": 7.0, "magnetisation_T": 0.44, "site_moments_μB": {"Eu": 6.93, "Sb2": -0.07}, "spin_polarisation_at_fermi_level_percent": 100, "whole_band_gap_of_the_insulating_spin_eV": 0.74, "with_spin_orbit": {"sizes_of_spin_moments_μB": {"Eu": 6.89}, "net_spin_moment_μB_per_formula_unit": 6.98}, "without_it_on_the_same_k_points": {"sizes_of_spin_moments_μB": {"Eu": 6.93}, "net_spin_moment_μB_per_formula_unit": 7.0}, "list_of_orders": [{"order": "parallel spins", "energy_meV_per_magnetic_atom": 0}, {"order": "spins opposed in none of the Eu–Eu pairs at 3.83 Å, none at 5.08 Å and all at 9.97 Å", "energy_meV_per_magnetic_atom": 0.3}, {"order": "spins opposed in none of the Eu–Eu pairs at 3.83 Å, all at 5.08 Å and half at 9.97 Å", "energy_meV_per_magnetic_atom": 5.3}, {"order": "spins opposed in half of the Eu–Eu pairs at 3.83 Å, none at 5.08 Å and half at 9.97 Å", "energy_meV_per_magnetic_atom": 12.2}, {"order": "spins opposed in all of the Eu–Eu pairs at 3.83 Å, none at 5.08 Å and all at 9.97 Å", "energy_meV_per_magnetic_atom": 21}]}, "structure": {"cell": {"a": 5.081, "b": 19.473, "c": 7.461}, "sites": [["Ba", "4a", 0, 0.196, 0], ["Ca", "4a", 0, 0.4017, 0.096], ["Eu", "4a", 0, 0.0217, 0.2835], ["Sb", "4a", 0, 0.1732, 0.5008], ["Sb", "4a", 0, 0.4391, 0.5089]], "relaxed_in": "r²SCAN+rVV10", "starting_structure": "a calculated one from the Open Quantum Materials Database"}, "ground_state": {"method": "r²SCAN+rVV10", "program": "dft", "energy_above_hull_meV_per_atom": 15}, "notes_on_the_results": {"notes": ["By their coarse meshes of k-points, the list's energies can be several meV off.", "The magnetic order is undecided, since the lowest states are too close to rank with confidence. One of them has opposed spins and no net moment, and the values are for another.", "This is the lowest state found from eight collinear starts. The list's distances and energies, per Eu, are from rougher runs with fewer k-points, on the structure relaxed from parallel spins. With the full k-points, and relaxed only where that promised a gain, the best other state lies 0.3 meV per Eu higher. The list leaves out further states, from +15.6 up.", "It is a half-metal, with its gap in the minority spin. r²SCAN puts europium's filled 4f states too high, which often closes a gap, and then makes its magnetic order and spin polarisation unreliable. In that functional the crystal's electrons nearly fill whole bands, so the real one may well be a semiconductor.", "Spin–orbit coupling takes the ground state's density of states at the Fermi level from 0.05 to 0.49 per eV per atom.", "r²SCAN+rVV10 can choose the wrong magnetic order in a metal."]}}